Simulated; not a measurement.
{"series": "Wet etching by H₂O₂, as an oxidant, with 3 further water molecules: Si–Si bonds of a centre with OH in cages cut from silicon", "what_changes": "the site", "about": "These values are gathered from the members' own records, and the series may have further members that aren't given here. A pair of members is compared in the methods that have both. The methods disagree on it if two put it in opposite orders, each by more than any stated margin, and it's otherwise too close to tell if one is within that margin. Signs are counted likewise. A percentage is null where the mean size is within the margin. Agreement between methods doesn't show that they're right.", "quantities": [{"quantity": "the free-energy barrier at 25 °C, in kJ/mol, as the largest rise from the separate reactants, their complex or an intermediate", "methods_and_checks": ["Each cluster is a free molecule, whose name gives the bond that breaks after a dash, or as atoms 1 and 2 of its SMILES, and one step's rate isn't a film's etch rate. The functionals' values are def2-TZVPD single points by PySCF 2.15.1, in SMD water unless another continuum is named, on B3LYP-D4's structures, which a learned potential proposed, and with B3LYP-D4's vibrations. Any CCSD(T) is Psi4 1.11's DLPNO, with MP2's correction to the basis limit and ωB97M-V's solvation. The separate reactants are the cluster alone, and the etchant with its waters, each at 1 mol/L but for water, which is pure. Every method's barrier is along the path whose top is the lowest found by ωB97M-V, though it may start from a minimum beside that path, and every method's highest free energy is on that same path, which needn't be the lowest by the other methods. These calculations missed their check against measurements. ωB97M-V's barriers are 13 kJ/mol (17%) off on average for molecules in water, and order 49 of 53 clearly different pairs rightly, but its differences are about as far off as the measured ones are large. Against films' etch rates it's 27 kJ/mol (30%) off for Si, Ge and their compounds, and 44 (54%) too low for metals' oxides. It orders only 24 of 35 clear pairs of films rightly, and wrongly makes nitride faster than silica in dilute HF, and Ge slower than Si in H₂O₂.", "In our oxidations by peroxides, ωB97M-V is on average 14 kJ/mol (about 12% of the barrier) above CCSD(T) at 100 highest saddles whose O–O is over 1.7 Å, by up to 49, but on average level with it at 292 shorter ones. So a barrier with a long O–O is probably too high, and its choice between two mechanisms with unlike O–O lengths is unreliable.", "The products' complex is the lowest oxidised form that was found, which may lie further steps beyond the last saddle."], "members": [{"member": "Si(OH)–Si at a corner of a ten-atom cage cut from silicon and capped with H, as on a (111) face", "note": "Oxidation in several steps.", "ωB97M-V": 92.4, "PBE0-D3(BJ)": 88.4, "r²SCAN-D4": 73.8, "LC-ωPBE-D3(BJ)": 111.9, "ωB97M-V in C-PCM": 100.2}, {"member": "Si(OH)₂–Si on an edge of a ten-atom cage cut from silicon and capped with H, as on a (100) face", "note": "Oxidation in several steps.", "ωB97M-V": 82.2, "PBE0-D3(BJ)": 69.4, "r²SCAN-D4": 53.5, "LC-ωPBE-D3(BJ)": 98.5, "ωB97M-V in C-PCM": 85.3}, {"member": "Si(OH)–Si across the dimer of a nine-atom cage cut from Si(100) and capped with H", "note": "Oxidation in several steps.", "ωB97M-V": 92.3, "PBE0-D3(BJ)": 78.4, "r²SCAN-D4": 60.7, "LC-ωPBE-D3(BJ)": 109.7, "ωB97M-V in C-PCM": 96.3}, {"member": "Si(OH)–Si under the dimer of a nine-atom cage cut from Si(100) and capped with H", "note": "Oxidation in several steps.", "ωB97M-V": 90.1, "PBE0-D3(BJ)": 77.6, "r²SCAN-D4": 60.6, "LC-ωPBE-D3(BJ)": 104.6, "ωB97M-V in C-PCM": 97.7}], "agreement": {"margin": 4.0, "all methods": {"on_each_member's_sign": {"agree": 4, "disagree": 0}, "on_each_pair's_order": {"agree": 3, "disagree": 0, "too_close_to_tell": 3}}, "PBE0-D3(BJ) against ωB97M-V": {"on_each_member's_sign": {"agree": 4, "disagree": 0}, "on_each_pair's_order": {"agree": 3, "disagree": 0, "too_close_to_tell": 3}, "mean_difference": -10.8, "mean_absolute_difference_as_percent_of_the_mean_size": 12.1, "mean_absolute_difference_in_changes_between_members_as_percent_of_their_mean_size": 91.5}, "r²SCAN-D4 against ωB97M-V": {"on_each_member's_sign": {"agree": 4, "disagree": 0}, "on_each_pair's_order": {"agree": 3, "disagree": 0, "too_close_to_tell": 3}, "mean_difference": -27.1, "mean_absolute_difference_as_percent_of_the_mean_size": 30.4, "mean_absolute_difference_in_changes_between_members_as_percent_of_their_mean_size": 121.3}, "LC-ωPBE-D3(BJ) against ωB97M-V": {"on_each_member's_sign": {"agree": 4, "disagree": 0}, "on_each_pair's_order": {"agree": 3, "disagree": 0, "too_close_to_tell": 3}, "mean_difference": 16.9, "mean_absolute_difference_as_percent_of_the_mean_size": 19.0, "mean_absolute_difference_in_changes_between_members_as_percent_of_their_mean_size": 49.1}, "ωB97M-V in C-PCM against ωB97M-V": {"on_each_member's_sign": {"agree": 4, "disagree": 0}, "on_each_pair's_order": {"agree": 3, "disagree": 0, "too_close_to_tell": 3}, "mean_difference": 5.62, "mean_absolute_difference_as_percent_of_the_mean_size": 6.3, "mean_absolute_difference_in_changes_between_members_as_percent_of_their_mean_size": 54.0}}}, {"quantity": "the path's highest free energy above the separate reactants at 25 °C, in kJ/mol", "methods_and_checks": ["Each cluster is a free molecule, whose name gives the bond that breaks after a dash, or as atoms 1 and 2 of its SMILES, and one step's rate isn't a film's etch rate. The functionals' values are def2-TZVPD single points by PySCF 2.15.1, in SMD water unless another continuum is named, on B3LYP-D4's structures, which a learned potential proposed, and with B3LYP-D4's vibrations. Any CCSD(T) is Psi4 1.11's DLPNO, with MP2's correction to the basis limit and ωB97M-V's solvation. The separate reactants are the cluster alone, and the etchant with its waters, each at 1 mol/L but for water, which is pure. Every method's barrier is along the path whose top is the lowest found by ωB97M-V, though it may start from a minimum beside that path, and every method's highest free energy is on that same path, which needn't be the lowest by the other methods. These calculations missed their check against measurements. ωB97M-V's barriers are 13 kJ/mol (17%) off on average for molecules in water, and order 49 of 53 clearly different pairs rightly, but its differences are about as far off as the measured ones are large. Against films' etch rates it's 27 kJ/mol (30%) off for Si, Ge and their compounds, and 44 (54%) too low for metals' oxides. It orders only 24 of 35 clear pairs of films rightly, and wrongly makes nitride faster than silica in dilute HF, and Ge slower than Si in H₂O₂.", "In our oxidations by peroxides, ωB97M-V is on average 14 kJ/mol (about 12% of the barrier) above CCSD(T) at 100 highest saddles whose O–O is over 1.7 Å, by up to 49, but on average level with it at 292 shorter ones. So a barrier with a long O–O is probably too high, and its choice between two mechanisms with unlike O–O lengths is unreliable.", "The products' complex is the lowest oxidised form that was found, which may lie further steps beyond the last saddle."], "members": [{"member": "Si(OH)–Si at a corner of a ten-atom cage cut from silicon and capped with H, as on a (111) face", "ωB97M-V": 92.4, "PBE0-D3(BJ)": 88.4, "r²SCAN-D4": 73.8, "LC-ωPBE-D3(BJ)": 111.9, "ωB97M-V in C-PCM": 100.2}, {"member": "Si(OH)₂–Si on an edge of a ten-atom cage cut from silicon and capped with H, as on a (100) face", "ωB97M-V": 82.2, "PBE0-D3(BJ)": 69.4, "r²SCAN-D4": 53.5, "LC-ωPBE-D3(BJ)": 98.5, "ωB97M-V in C-PCM": 85.3}, {"member": "Si(OH)–Si across the dimer of a nine-atom cage cut from Si(100) and capped with H", "ωB97M-V": 92.3, "PBE0-D3(BJ)": 78.4, "r²SCAN-D4": 60.7, "LC-ωPBE-D3(BJ)": 109.7, "ωB97M-V in C-PCM": 96.3}, {"member": "Si(OH)–Si under the dimer of a nine-atom cage cut from Si(100) and capped with H", "ωB97M-V": 90.1, "PBE0-D3(BJ)": 77.6, "r²SCAN-D4": 60.6, "LC-ωPBE-D3(BJ)": 104.6, "ωB97M-V in C-PCM": 97.7}], "agreement": {"margin": 4.0, "all methods": {"on_each_member's_sign": {"agree": 4, "disagree": 0}, "on_each_pair's_order": {"agree": 3, "disagree": 0, "too_close_to_tell": 3}}, "PBE0-D3(BJ) against ωB97M-V": {"on_each_member's_sign": {"agree": 4, "disagree": 0}, "on_each_pair's_order": {"agree": 3, "disagree": 0, "too_close_to_tell": 3}, "mean_difference": -10.8, "mean_absolute_difference_as_percent_of_the_mean_size": 12.1, "mean_absolute_difference_in_changes_between_members_as_percent_of_their_mean_size": 91.5}, "r²SCAN-D4 against ωB97M-V": {"on_each_member's_sign": {"agree": 4, "disagree": 0}, "on_each_pair's_order": {"agree": 3, "disagree": 0, "too_close_to_tell": 3}, "mean_difference": -27.1, "mean_absolute_difference_as_percent_of_the_mean_size": 30.4, "mean_absolute_difference_in_changes_between_members_as_percent_of_their_mean_size": 121.3}, "LC-ωPBE-D3(BJ) against ωB97M-V": {"on_each_member's_sign": {"agree": 4, "disagree": 0}, "on_each_pair's_order": {"agree": 3, "disagree": 0, "too_close_to_tell": 3}, "mean_difference": 16.9, "mean_absolute_difference_as_percent_of_the_mean_size": 19.0, "mean_absolute_difference_in_changes_between_members_as_percent_of_their_mean_size": 49.1}, "ωB97M-V in C-PCM against ωB97M-V": {"on_each_member's_sign": {"agree": 4, "disagree": 0}, "on_each_pair's_order": {"agree": 3, "disagree": 0, "too_close_to_tell": 3}, "mean_difference": 5.62, "mean_absolute_difference_as_percent_of_the_mean_size": 6.3, "mean_absolute_difference_in_changes_between_members_as_percent_of_their_mean_size": 54.0}}}, {"quantity": "the free energy of the whole reaction with the neutral reagent, between separate molecules with no explicit water at 25 °C, in kJ/mol", "methods_and_checks": ["Each cluster is a free molecule, whose name gives the bond that breaks after a dash, or as atoms 1 and 2 of its SMILES, and one step's rate isn't a film's etch rate. The functionals' values are def2-TZVPD single points by PySCF 2.15.1, in SMD water unless another continuum is named, on B3LYP-D4's structures, which a learned potential proposed, and with B3LYP-D4's vibrations. Any CCSD(T) is Psi4 1.11's DLPNO, with MP2's correction to the basis limit and ωB97M-V's solvation. The separate reactants are the cluster alone, and the etchant with its waters, each at 1 mol/L but for water, which is pure.", "Against eight measured equilibria, ωB97M-V's net reactions are 28 kJ/mol (109%) too favourable for the four in which HF replaces a borate's OH, and 6 (47%) off on average for the rest."], "members": [{"member": "Si(OH)–Si at a corner of a ten-atom cage cut from silicon and capped with H, as on a (111) face", "ωB97M-V": -499.2, "PBE0-D3(BJ)": -472.6, "r²SCAN-D4": -487.7, "LC-ωPBE-D3(BJ)": -488.0, "CCSD(T)": -504.8, "ωB97M-V in C-PCM": -501.5}, {"member": "Si(OH)₂–Si on an edge of a ten-atom cage cut from silicon and capped with H, as on a (100) face", "ωB97M-V": -515.2, "PBE0-D3(BJ)": -491.2, "r²SCAN-D4": -507.7, "LC-ωPBE-D3(BJ)": -504.3, "CCSD(T)": -522.5, "ωB97M-V in C-PCM": -516.9}, {"member": "Si(OH)–Si across the dimer of a nine-atom cage cut from Si(100) and capped with H", "ωB97M-V": -506.4, "PBE0-D3(BJ)": -480.5, "r²SCAN-D4": -496.3, "LC-ωPBE-D3(BJ)": -498.4, "CCSD(T)": -511.9, "ωB97M-V in C-PCM": -508.4}, {"member": "Si(OH)–Si under the dimer of a nine-atom cage cut from Si(100) and capped with H", "ωB97M-V": -508.2, "PBE0-D3(BJ)": -481.7, "r²SCAN-D4": -497.2, "LC-ωPBE-D3(BJ)": -498.8, "CCSD(T)": -513.6, "ωB97M-V in C-PCM": -510.2}], "agreement": {"margin": 4.0, "all methods": {"on_each_member's_sign": {"agree": 4, "disagree": 0}, "on_each_pair's_order": {"agree": 5, "disagree": 0, "too_close_to_tell": 1}}, "PBE0-D3(BJ) against ωB97M-V": {"on_each_member's_sign": {"agree": 4, "disagree": 0}, "on_each_pair's_order": {"agree": 5, "disagree": 0, "too_close_to_tell": 1}, "mean_difference": 25.8, "mean_absolute_difference_as_percent_of_the_mean_size": 5.1, "mean_absolute_difference_in_changes_between_members_as_percent_of_their_mean_size": 16.9}, "r²SCAN-D4 against ωB97M-V": {"on_each_member's_sign": {"agree": 4, "disagree": 0}, "on_each_pair's_order": {"agree": 5, "disagree": 0, "too_close_to_tell": 1}, "mean_difference": 10.0, "mean_absolute_difference_as_percent_of_the_mean_size": 2.0, "mean_absolute_difference_in_changes_between_members_as_percent_of_their_mean_size": 25.9}, "LC-ωPBE-D3(BJ) against ωB97M-V": {"on_each_member's_sign": {"agree": 4, "disagree": 0}, "on_each_pair's_order": {"agree": 5, "disagree": 0, "too_close_to_tell": 1}, "mean_difference": 9.88, "mean_absolute_difference_as_percent_of_the_mean_size": 1.9, "mean_absolute_difference_in_changes_between_members_as_percent_of_their_mean_size": 22.3}, "CCSD(T) against ωB97M-V": {"on_each_member's_sign": {"agree": 4, "disagree": 0}, "on_each_pair's_order": {"agree": 5, "disagree": 0, "too_close_to_tell": 1}, "mean_difference": -5.95, "mean_absolute_difference_as_percent_of_the_mean_size": 1.2, "mean_absolute_difference_in_changes_between_members_as_percent_of_their_mean_size": 11.6}, "ωB97M-V in C-PCM against ωB97M-V": {"on_each_member's_sign": {"agree": 4, "disagree": 0}, "on_each_pair's_order": {"agree": 5, "disagree": 0, "too_close_to_tell": 1}, "mean_difference": -2.0, "mean_absolute_difference_as_percent_of_the_mean_size": 0.4, "mean_absolute_difference_in_changes_between_members_as_percent_of_their_mean_size": 3.6}}}]}